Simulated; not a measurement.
{"formula": "Ca2IrCu3Ga4", "space_group": "P-4m2", "property": "optical response and colour of a metal", "method": {"name": "r²SCAN", "program": "dft", "known_error": "In our tests on 21 metals, its reflectance near 633 nm missed the measured one by 4 percentage points in the median, but by 19 to 28 in copper, TiN and AuAl₂, and in an earlier test by 38 in VN."}, "notes": ["The spectrum is that of independent particles, without local fields or spin–orbit coupling. The free electrons' damping isn't calculated, but taken as 0.1 eV. The transitions between bands are smeared by 0.1 eV, and their lifetimes, which would smooth peaks and dips, are left out.", "A reflectance is a flat surface's at normal incidence, and the colour is that of its mirror reflection in daylight. They and ε are means over polarisations. The film is free-standing and has that mean ε, and the sunlight is AM1.5G. The sphere is far smaller than the wavelength, and a value for a range is a mean over photon energy.", "r²SCAN puts the filled d bands of Cu too high, so any transitions from them begin too low, in a true metal by some tenths of an eV.", "The lowest plasmon is taken as the first energy at which ε₁ rises through zero with an ε₂ under 2, or under 5 if that zero is sharp. The strongest peak of energy loss can lie far higher. Over 8 eV ε₁ often grazes zero, so the plasmon can be many eV wide, and another zero could have counted. Its energy hasn't been tested against measurement."], "structure": {"cell": {"a": 4.032, "c": 10.672}, "sites": [["Ca", "2g", 0, 0.5, 0.255], ["Ir", "1a", 0, 0, 0], ["Cu", "1b", 0.5, 0.5, 0], ["Cu", "2g", 0, 0.5, 0.6364], ["Ga", "1c", 0.5, 0.5, 0.5], ["Ga", "1d", 0, 0, 0.5], ["Ga", "2g", 0, 0.5, 0.8658]], "relaxed_in": "r²SCAN", "starting_structure": "a calculated one from the Alexandria database"}, "values": {"unscreened_plasma_energy_of_free_electrons_eV": 4.95, "least_unscreened_plasma_energy_over_polarisations_eV": 2.58, "polarisation_of_plasmon_and_onset": "across c", "lowest_plasmon_eV": 13.98, "interband_onset_eV": null, "reflectance_percent": {"450 nm": 59, "550 nm": 67, "633 nm": 73, "650 nm": 73}, "permittivity_at_633_nm": {"ε1": -15, "ε2": 15}, "interband_ε2": {"0.5 eV": 67, "0.75 eV": 58, "1 eV": 50, "1.25 eV": 34, "1.5 eV": 26, "2 eV": 13, "3 eV": 7.0, "5 eV": 6.8}, "plasmonic_quality_−ε1/ε2_at_633_nm": 1.0, "colour_CIELAB": {"L*": 86, "a*": 2, "b*": 8, "C*": 8}, "sunlight_absorbed_by_an_opaque_piece_percent": 30, "daylight_through_a_10_nm_film_percent": 33, "width_of_hyperbolic_range_eV": 0.0, "absorption_of_a_small_sphere_in_water_um2_per_um3": {"400 to 700 nm": 24, "700 to 1350 nm": 3.6}, "mean_interband_ε2_from_800_to_2500_nm": 46}, "ground_state": {"method": "r²SCAN", "program": "dft", "energy_above_hull_meV_per_atom": 33, "magnetic_order": "none"}, "notes_on_the_results": {"notes": ["The free electrons' plasma energy is 4.95 eV (5.8 across c and 2.6 along c). The plasmon is given for light polarised across c, where the crystal conducts best. With the transitions between bands, the lowest plasmon lies at 13.98 eV, where that polarisation's ε₁ rises through zero and ε₂, with the free electrons' part, is 0.72.", "Up to 8 eV, the mean ε₂ of the transitions between bands has a local peak of 8.0 at 4.6 eV. For light polarised across c, the ε₂ of the transitions between bands is already over 1 at 0.3 eV, the lowest energy that is looked at, so no onset is given. A clear window, in which it stays under 1 just above the plasmon, is looked for only where the plasmon lies under 5 eV.", "At 633 nm, depending on the polarisation, it reflects 74% across c and 69% along c, a contrast of 5 points.", "The absorption of a small sphere of it in water has no strong, clear peak between 0.5 and 5 eV, but rises to 78 μm² per μm³ by 5 eV. The sphere's plasmon needs ε₁ near −3.5 and a small ε₂.", "From 3.38 eV to 4.68 eV, ε₁ is negative for one polarisation and positive for another, and that is the widest of several such stretches. But to count as hyperbolic it has to be larger in size than ε₂ in both, and no such range is 0.05 eV wide. Within that stretch it comes nearest at 3.70 eV, where ε is −1.9 + 5.4i across c and 2.1 + 6.2i along c."]}, "run_times": {"this_property": ["r²SCAN single point with independent-particle optics (10 atoms, 324 k-points, 162-point k-mesh for the optics, 144 bands, k·p interpolation between the k-points): 94 s on 4 vCPUs (AMD EPYC)."]}}